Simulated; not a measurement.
{"pair": "Se–Hf", "atomic_numbers": [34, 72], "series": ["Short-range repulsion between Se and another atom", "Short-range repulsion between Hf and another atom"], "about": "The energy of two neutral atoms as they're pushed together, over that of the separate atoms in the same method. It sets how an ion scatters and slows in plasma etching, sputtering and implantation. Each value is that of the lowest electronic state found with the nuclei at rest. A real collision can be too fast to stay in that state, and can eject electrons, and in a solid the neighbours change the last few eV.", "method": "All-electron calculations in PySCF, spin-unrestricted, with scalar relativity (spin-free X2C), Gaussian nuclei, density fitting and no spin–orbit coupling. The basis is Dyall's uncontracted all-electron triple-zeta one, to which we added even-tempered diffuse functions, and d and f functions in its gaps. It has no counterpoise correction. Of the functionals, r²SCAN is the main one, and only ωB97M-V has a term for dispersion.", "search": "At each distance r²SCAN searched the spins and the numbers of filled σ, π, δ and φ orbitals, in the like double-zeta basis, with real orbitals and the symmetry C2v. It moved one electron at a time, tried the neighbouring distances' configurations and orbitals, and tried opposite spins on the two atoms. The other methods ranked up to twelve of its configurations within 2 eV of its lowest, in that basis. Its own lowest few and each of theirs were then run in the triple-zeta basis, where each method gives its lowest. They all start from r²SCAN's orbitals, so they can miss a state that it puts higher or lacks, as where Hartree–Fock would part the two spins further, or slide into another of the same symmetry. No solution's stability was tested, so one may be a saddle point, and too high. For each free atom, up to eight within 2 eV were run in every method. A d-block atom was also run from every high-spin filling of its s and d orbitals, and of their hybrids. Under about 100 eV, Hartree–Fock then made a like search of its own for the pair, and gives the lower of its two results. MP2 and CCSD(T) weren't run on that search's states.", "correlated_methods": "CCSD(T) is unrestricted MP2 in the triple-zeta basis, plus the difference between CCSD(T) and MP2 in the double-zeta one, without its highest empty orbitals. For the pair it's the lowest over the configurations that are lowest in r²SCAN, ωB97M-V or MP2. A run with an amplitude over 0.6 has broken down, and isn't counted, for the pair or for an atom. CCSD(T) also needs the same Hartree–Fock determinant in both bases. So under 100 eV it isn't given where a jump in the difference between their MP2 correlation energies suggests otherwise, as at about 0.2% of points. MP2 and CCSD(T) correlate the outer 30 of the 106 electrons, and are given only at distances where a gap still lies between those and the rest. In MP2 tests of four heavy pairs that freeze shallow shells, that raised the repulsion by up to 4% at 20 to 110 eV, and by up to 16% at a few eV.", "formulas": "ZBL, Kr–C and Molière aren't calculations of this pair. They're the general screened Coulomb formulas that simulators of sputtering and implantation use, with the last two on Firsov's screening length, as in SDTrimSP's manual (Mutzke et al., report IPP 2019-02).", "numerical_checks": "A sample of 89 pairs was searched again, about twice as widely. Atoms with open d shells are the hardest to search, and there is one such atom in 39 of those pairs, and two in 14. Of the sample's 1845 distances, the second search was over 0.05 eV lower at 5 (at worst by 0.08 eV, for Mg–La at 2.2 Å, or 4% of its energy of 2.11 eV), and the first at 4 (at worst by 0.12 eV, for Br–Zr at 2 Å, or 7.1% of its energy of -1.67 eV). At 24 test geometries of 12 pairs, a much finer grid, exact integrals on the same density, and dropping fewer nearly dependent functions each moved r²SCAN's repulsion by at most 0.004 eV, and at most 0.7%.", "lab_check": "This sort of pair hasn't been checked against measurements, which we have only for pairs of noble gases. Pairs of noble gases missed our check against 26 curves of 14 pairs, which were fitted to the scattering of fast beams between 1954 and 1974, and mostly come from one review (Leonas, Sov. Phys. Usp. 15, 266 (1973)). At the middles of those curves, from 0.4 to 78 eV, r²SCAN's closest approach is off by a mean 5.4% (the mark was 5%, the signed mean is +3.7% and the worst 13%), CCSD(T)'s by 5.4% and the ZBL formula's by 9.7%. In its changes between pairs, of a mean 0.61 Å, r²SCAN is off by 21% (the mark was a third), with the right sign in 219 of the 222 over 0.1 Å.", "doubts": ["All the methods lack spin–orbit coupling, which is strong in Hf. In rough tests of six pairs with W, Pt, Pb or Bi (smeared r²SCAN without spin, in the double-zeta basis), it raised the repulsion by 8 to 48% at 2 to 5 eV, and moved it by up to 5% near 35 eV, and by at most 0.6% over 200 eV. So the last few eV are probably too low, and the free atom's spin needn't be the real one's.", "Some of these results are doubtful; see the notes after them."], "free_atoms_in_r²SCAN": {"Se": {"spin": 2, "highest_filled_level_eV": -5.98}, "Hf": {"spin": 2, "highest_filled_level_eV": -3.78}}, "energies_eV": [{"distance_Å": 0.35, "r²SCAN": 8429.1, "LDA": 8411.8, "PBE0": 8423.9, "ωB97M-V": 8428.6, "Hartree–Fock": 8427.0, "MP2": 8433.7, "CCSD(T)": 8432.9, "ZBL": 9365.1, "Kr–C": 8547.4, "Molière": 9684.1}, {"distance_Å": 0.4, "r²SCAN": 5715.7, "LDA": 5702.2, "PBE0": 5712.4, "ωB97M-V": 5716.4, "Hartree–Fock": 5715.4, "ZBL": 6457.2, "Kr–C": 5846.6, "Molière": 6928.1}, {"distance_Å": 0.45, "r²SCAN": 4015.7, "LDA": 4004.5, "PBE0": 4013.5, "ωB97M-V": 4017.1, "Hartree–Fock": 4017.4, "ZBL": 4577.9, "Kr–C": 4106.8, "Molière": 5062.2}, {"distance_Å": 0.5, "r²SCAN": 2889.6, "LDA": 2880.0, "PBE0": 2888.3, "ωB97M-V": 2891.4, "Hartree–Fock": 2893.6, "ZBL": 3319.7, "Kr–C": 2948.9, "Molière": 3756.7}, {"distance_Å": 0.6, "r²SCAN": 1525.8, "LDA": 1518.8, "PBE0": 1525.3, "ωB97M-V": 1527.5, "Hartree–Fock": 1530.0, "MP2": 1529.6, "CCSD(T)": 1531.0, "ZBL": 1839.9, "Kr–C": 1602.3, "Molière": 2138.3}, {"distance_Å": 0.7, "r²SCAN": 840.4, "LDA": 835.2, "PBE0": 840.4, "ωB97M-V": 841.9, "Hartree–Fock": 843.8, "MP2": 841.8, "CCSD(T)": 843.3, "ZBL": 1074.8, "Kr–C": 918.1, "Molière": 1255.0}, {"distance_Å": 0.8, "r²SCAN": 493.9, "LDA": 489.5, "PBE0": 494.0, "ωB97M-V": 495.2, "Hartree–Fock": 497.8, "MP2": 494.7, "CCSD(T)": 496.2, "ZBL": 653.0, "Kr–C": 546.6, "Molière": 752.5}, {"distance_Å": 0.9, "r²SCAN": 304.0, "LDA": 300.2, "PBE0": 304.4, "ωB97M-V": 305.3, "Hartree–Fock": 308.4, "MP2": 304.9, "CCSD(T)": 306.5, "ZBL": 409.2, "Kr–C": 334.7, "Molière": 458.5}, {"distance_Å": 1.0, "r²SCAN": 191.0, "LDA": 187.8, "PBE0": 191.5, "ωB97M-V": 192.6, "Hartree–Fock": 196.0, "MP2": 192.2, "CCSD(T)": 193.6, "ZBL": 263.2, "Kr–C": 209.1, "Molière": 282.9}, {"distance_Å": 1.1, "r²SCAN": 121.4, "LDA": 118.4, "PBE0": 121.9, "ωB97M-V": 122.6, "Hartree–Fock": 126.3, "MP2": 122.3, "CCSD(T)": 123.4, "ZBL": 173.2, "Kr–C": 132.7, "Molière": 176.3}, {"distance_Å": 1.2, "r²SCAN": 77.86, "LDA": 75.28, "PBE0": 78.37, "ωB97M-V": 79.05, "Hartree–Fock": 82.54, "MP2": 78.49, "CCSD(T)": 79.61, "ZBL": 116.3, "Kr–C": 85.21, "Molière": 110.8}, {"distance_Å": 1.3, "r²SCAN": 50.33, "LDA": 48.26, "PBE0": 50.94, "ωB97M-V": 51.66, "Hartree–Fock": 54.55, "MP2": 50.88, "CCSD(T)": 52.06, "ZBL": 79.51, "Kr–C": 55.22, "Molière": 70.11}, {"distance_Å": 1.4, "r²SCAN": 32.05, "LDA": 29.85, "PBE0": 32.48, "ωB97M-V": 32.98, "Hartree–Fock": 36.46, "MP2": 32.28, "CCSD(T)": 33.39, "ZBL": 55.29, "Kr–C": 36.05, "Molière": 44.63}, {"distance_Å": 1.5, "r²SCAN": 19.07, "LDA": 16.91, "PBE0": 19.36, "ωB97M-V": 19.72, "Hartree–Fock": 23.36, "MP2": 19.09, "CCSD(T)": 20.05, "ZBL": 39.04, "Kr–C": 23.67, "Molière": 28.56}, {"distance_Å": 1.6, "r²SCAN": 10.23, "LDA": 8.206, "PBE0": 10.43, "ωB97M-V": 10.73, "Hartree–Fock": 14.15, "MP2": 10.13, "CCSD(T)": 10.99, "ZBL": 27.95, "Kr–C": 15.63, "Molière": 18.35}, {"distance_Å": 1.8, "r²SCAN": 0.247, "LDA": -1.495, "PBE0": 0.348, "ωB97M-V": 0.582, "Hartree–Fock": 3.533, "MP2": 0.056, "CCSD(T)": 0.691, "ZBL": 14.85, "Kr–C": 6.892, "Molière": 7.667}, {"distance_Å": 2.0, "r²SCAN": -3.991, "LDA": -5.488, "PBE0": -3.9, "ωB97M-V": -3.703, "Hartree–Fock": -1.138, "MP2": -4.138, "CCSD(T)": -3.753, "ZBL": 8.2, "Kr–C": 3.08, "Molière": 3.243}, {"distance_Å": 2.2, "r²SCAN": -5.37, "LDA": -6.683, "PBE0": -5.253, "ωB97M-V": -5.048, "Hartree–Fock": -2.764, "MP2": -5.415, "CCSD(T)": -5.253, "ZBL": 4.667, "Kr–C": 1.39, "Molière": 1.386}], "closest_approach": {"about": "The turning point of a head-on collision with that energy in the centre-of-mass frame, by interpolating each method's energies.", "values": [{"energy_eV": 1, "distance_Å": {"r²SCAN": 1.777, "LDA": 1.729, "PBE0": 1.78, "ωB97M-V": 1.787, "Hartree–Fock": 1.885, "MP2": 1.771, "CCSD(T)": 1.791, "ZBL": 2.786, "Kr–C": 2.284, "Molière": 2.277}, "formulas'_errors_in_%_of_r²SCAN's_distance": {"ZBL": 56.8, "Kr–C": 28.5, "Molière": 28.2}, "of_the_methods_but_Hartree–Fock": {"spread_in_%_of_r²SCAN's_distance": 3.5, "against_ZBL": "all stop the atoms closer together"}}, {"energy_eV": 3, "distance_Å": {"r²SCAN": 1.726, "LDA": 1.686, "PBE0": 1.728, "ωB97M-V": 1.734, "Hartree–Fock": 1.816, "MP2": 1.721, "CCSD(T)": 1.738, "ZBL": 2.363, "Kr–C": 2.007, "Molière": 2.018}, "formulas'_errors_in_%_of_r²SCAN's_distance": {"ZBL": 36.9, "Kr–C": 16.3, "Molière": 17.0}, "of_the_methods_but_Hartree–Fock": {"spread_in_%_of_r²SCAN's_distance": 3.0, "against_ZBL": "all stop the atoms closer together"}}, {"energy_eV": 10, "distance_Å": {"r²SCAN": 1.603, "LDA": 1.576, "PBE0": 1.606, "ωB97M-V": 1.61, "Hartree–Fock": 1.661, "MP2": 1.602, "CCSD(T)": 1.614, "ZBL": 1.932, "Kr–C": 1.709, "Molière": 1.739}, "formulas'_errors_in_%_of_r²SCAN's_distance": {"ZBL": 20.5, "Kr–C": 6.6, "Molière": 8.5}, "of_the_methods_but_Hartree–Fock": {"spread_in_%_of_r²SCAN's_distance": 2.4, "against_ZBL": "all stop the atoms closer together"}}, {"energy_eV": 30, "distance_Å": {"r²SCAN": 1.414, "LDA": 1.399, "PBE0": 1.416, "ωB97M-V": 1.42, "Hartree–Fock": 1.445, "MP2": 1.415, "CCSD(T)": 1.422, "ZBL": 1.578, "Kr–C": 1.443, "Molière": 1.489}, "formulas'_errors_in_%_of_r²SCAN's_distance": {"ZBL": 11.7, "Kr–C": 2.1, "Molière": 5.3}, "of_the_methods_but_Hartree–Fock": {"spread_in_%_of_r²SCAN's_distance": 1.6, "against_ZBL": "all stop the atoms closer together"}}, {"energy_eV": 100, "distance_Å": {"r²SCAN": 1.143, "LDA": 1.137, "PBE0": 1.145, "ωB97M-V": 1.146, "Hartree–Fock": 1.154, "MP2": 1.145, "CCSD(T)": 1.148, "ZBL": 1.239, "Kr–C": 1.164, "Molière": 1.222}, "formulas'_errors_in_%_of_r²SCAN's_distance": {"ZBL": 8.4, "Kr–C": 1.8, "Molière": 6.9}, "of_the_methods_but_Hartree–Fock": {"spread_in_%_of_r²SCAN's_distance": 0.9, "against_ZBL": "all stop the atoms closer together"}}, {"energy_eV": 300, "distance_Å": {"r²SCAN": 0.903, "LDA": 0.9, "PBE0": 0.903, "ωB97M-V": 0.904, "Hartree–Fock": 0.906, "MP2": 0.903, "CCSD(T)": 0.905, "ZBL": 0.97, "Kr–C": 0.923, "Molière": 0.988}, "formulas'_errors_in_%_of_r²SCAN's_distance": {"ZBL": 7.4, "Kr–C": 2.2, "Molière": 9.4}, "of_the_methods_but_Hartree–Fock": {"spread_in_%_of_r²SCAN's_distance": 0.5, "against_ZBL": "all stop the atoms closer together"}}, {"energy_eV": 1000, "distance_Å": {"r²SCAN": 0.67, "LDA": 0.669, "PBE0": 0.67, "ωB97M-V": 0.67, "Hartree–Fock": 0.67, "MP2": 0.67, "CCSD(T)": 0.671, "ZBL": 0.714, "Kr–C": 0.684, "Molière": 0.744}, "formulas'_errors_in_%_of_r²SCAN's_distance": {"ZBL": 6.6, "Kr–C": 2.2, "Molière": 11.1}, "of_the_methods_but_Hartree–Fock": {"spread_in_%_of_r²SCAN's_distance": 0.3, "against_ZBL": "all stop the atoms closer together"}}, {"energy_eV": 3000, "distance_Å": {"r²SCAN": 0.4943, "LDA": 0.4938, "PBE0": 0.4942, "ωB97M-V": 0.4944, "Hartree–Fock": 0.4945, "ZBL": 0.516, "Kr–C": 0.4973, "Molière": 0.539}, "formulas'_errors_in_%_of_r²SCAN's_distance": {"ZBL": 4.5, "Kr–C": 0.6, "Molière": 9.1}, "of_the_methods_but_Hartree–Fock": {"spread_in_%_of_r²SCAN's_distance": 0.1, "against_ZBL": "all stop the atoms closer together"}}]}, "momentum_transfer_cross_section": {"about": "The classical scattering integral of 1 − cos θ over the impact area, at that energy in the centre-of-mass frame, by our own quadrature. A calculated curve counts only where it's positive, so the pair's attraction is left out. The nuclear stopping is the energy that the moving atom loses to one at rest, integrated over the impact area, and so is that area times half its loss in a head-on collision. It's for the elements' mean masses, and leaves out electronic stopping.", "values": [{"energy_eV": 100, "area_Å²": {"r²SCAN": 4.77, "LDA": 4.71, "PBE0": 4.78, "ωB97M-V": 4.8, "Hartree–Fock": 4.88, "MP2": 4.79, "CCSD(T)": 4.82, "ZBL": 5.57, "Kr–C": 4.85, "Molière": 5.28}, "formulas'_errors_in_%_of_r²SCAN's_area": {"ZBL": 16.7, "Kr–C": 1.6, "Molière": 10.6}, "nuclear_stopping": {"Se on Hf": {"energy_in_the_laboratory_eV": 144, "eV_Å²": {"r²SCAN": 293.0, "ZBL": 342.0}}, "Hf on Se": {"energy_in_the_laboratory_eV": 326, "eV_Å²": {"r²SCAN": 661.0, "ZBL": 772.0}}}}, {"energy_eV": 300, "area_Å²": {"r²SCAN": 3.04, "LDA": 3.02, "PBE0": 3.04, "ωB97M-V": 3.05, "Hartree–Fock": 3.07, "MP2": 3.05, "CCSD(T)": 3.05, "ZBL": 3.48, "Kr–C": 3.13, "Molière": 3.54}, "formulas'_errors_in_%_of_r²SCAN's_area": {"ZBL": 14.5, "Kr–C": 3.2, "Molière": 16.5}, "nuclear_stopping": {"Se on Hf": {"energy_in_the_laboratory_eV": 433, "eV_Å²": {"r²SCAN": 559.0, "ZBL": 640.0}}, "Hf on Se": {"energy_in_the_laboratory_eV": 978, "eV_Å²": {"r²SCAN": 1260.0, "ZBL": 1450.0}}}}, {"energy_eV": 1000, "area_Å²": {"r²SCAN": 1.7, "LDA": 1.7, "PBE0": 1.7, "ωB97M-V": 1.71, "Hartree–Fock": 1.71, "MP2": 1.71, "CCSD(T)": 1.71, "ZBL": 1.95, "Kr–C": 1.78, "Molière": 2.09}, "formulas'_errors_in_%_of_r²SCAN's_area": {"ZBL": 14.3, "Kr–C": 4.7, "Molière": 22.7}, "nuclear_stopping": {"Se on Hf": {"energy_in_the_laboratory_eV": 1442, "eV_Å²": {"r²SCAN": 1050.0, "ZBL": 1190.0}}, "Hf on Se": {"energy_in_the_laboratory_eV": 3260, "eV_Å²": {"r²SCAN": 2360.0, "ZBL": 2700.0}}}}, {"energy_eV": 3000, "area_Å²": {"r²SCAN": 0.955, "LDA": 0.953, "PBE0": 0.955, "ωB97M-V": 0.955, "Hartree–Fock": 0.955, "ZBL": 1.06, "Kr–C": 0.979, "Molière": 1.16}, "formulas'_errors_in_%_of_r²SCAN's_area": {"ZBL": 10.9, "Kr–C": 2.5, "Molière": 21.5}, "nuclear_stopping": {"Se on Hf": {"energy_in_the_laboratory_eV": 4327, "eV_Å²": {"r²SCAN": 1760.0, "ZBL": 1950.0}}, "Hf on Se": {"energy_in_the_laboratory_eV": 9781, "eV_Å²": {"r²SCAN": 3970.0, "ZBL": 4400.0}}}}]}, "electronic_states": {"about": "In r²SCAN. The screening is the energy as a share of the bare nuclei's repulsion. The spin is the excess of electrons with one spin over those with the other, or 2S. Where S² is well over S(S + 1), the determinant mixes several spin states, and its spin needn't be the true ground state's. Other methods' spins are given where their lowest configuration's differs. A dipole is positive if the second atom's end is. The next configuration's energy is over the lowest's, and is given only where one that was run lies within 1 eV. It has to differ in its numbers of σ, π, δ or φ electrons, or of doubly filled orbitals.", "values": [{"distance_Å": 0.35, "screening": 0.0837, "electrons": "38 σ, 44 π, 20 δ, 4 φ", "spin": 0, "S²": 0.0, "highest_filled_level_eV": -5.63, "dipole_D": -2.28, "starts_tried": 4}, {"distance_Å": 0.4, "screening": 0.0649, "electrons": "38 σ, 44 π, 20 δ, 4 φ", "spin": 0, "S²": 0.0, "highest_filled_level_eV": -4.9, "dipole_D": -1.89, "starts_tried": 5}, {"distance_Å": 0.45, "screening": 0.0513, "electrons": "38 σ, 44 π, 20 δ, 4 φ", "spin": 0, "S²": 0.0, "highest_filled_level_eV": -4.68, "dipole_D": -1.41, "starts_tried": 5}, {"distance_Å": 0.5, "screening": 0.041, "electrons": "38 σ, 44 π, 20 δ, 4 φ", "spin": 0, "S²": 0.0, "highest_filled_level_eV": -4.71, "dipole_D": 0.47, "starts_tried": 5}, {"distance_Å": 0.6, "screening": 0.026, "electrons": "38 σ, 44 π, 20 δ, 4 φ", "spin": 0, "S²": 0.0, "highest_filled_level_eV": -6.33, "dipole_D": 4.28, "starts_tried": 5}, {"distance_Å": 0.7, "screening": 0.0167, "electrons": "38 σ, 44 π, 20 δ, 4 φ", "spin": 0, "S²": 0.0, "highest_filled_level_eV": -4.65, "dipole_D": 2.91, "starts_tried": 9}, {"distance_Å": 0.8, "screening": 0.0112, "electrons": "38 σ, 44 π, 20 δ, 4 φ", "spin": 0, "S²": 0.0, "highest_filled_level_eV": -3.54, "dipole_D": 2.29, "next_configuration_eV": 0.98, "starts_tried": 14}, {"distance_Å": 0.9, "screening": 0.00776, "electrons": "39 σ, 44 π, 19 δ, 4 φ", "spin": 2, "S²": 2.0, "highest_filled_level_eV": -3.97, "dipole_D": -0.58, "spin_in_other_methods": {"LDA": 0, "PBE0": 0, "ωB97M-V": 0, "MP2": 0, "CCSD(T)": 0}, "next_configuration_eV": 0.19, "starts_tried": 19}, {"distance_Å": 1.0, "screening": 0.00542, "electrons": "39 σ, 44 π, 19 δ, 4 φ", "spin": 2, "S²": 2.0, "highest_filled_level_eV": -3.5, "dipole_D": -0.19, "next_configuration_eV": 0.61, "starts_tried": 17}, {"distance_Å": 1.1, "screening": 0.00379, "electrons": "40 σ, 44 π, 18 δ, 4 φ", "spin": 2, "S²": 2.19, "highest_filled_level_eV": -3.77, "dipole_D": -1.84, "spin_in_other_methods": {"Hartree–Fock": 4}, "next_configuration_eV": 0.32, "starts_tried": 21}, {"distance_Å": 1.2, "screening": 0.00265, "electrons": "40 σ, 44 π, 18 δ, 4 φ", "spin": 2, "S²": 2.43, "highest_filled_level_eV": -3.85, "dipole_D": -1.95, "next_configuration_eV": 0.41, "starts_tried": 55}, {"distance_Å": 1.3, "screening": 0.00186, "electrons": "40 σ, 44 π, 18 δ, 4 φ", "spin": 4, "S²": 6.01, "highest_filled_level_eV": -3.61, "dipole_D": -0.68, "spin_in_other_methods": {"LDA": 2, "ωB97M-V": 2, "MP2": 2, "CCSD(T)": 2}, "next_configuration_eV": 0.28, "starts_tried": 57}, {"distance_Å": 1.4, "screening": 0.00127, "electrons": "41 σ, 44 π, 17 δ, 4 φ", "spin": 2, "S²": 2.01, "highest_filled_level_eV": -4.13, "dipole_D": -0.41, "spin_in_other_methods": {"LDA": 0, "PBE0": 0, "ωB97M-V": 0, "Hartree–Fock": 4, "MP2": 0, "CCSD(T)": 0}, "next_configuration_eV": 0.02, "starts_tried": 49}, {"distance_Å": 1.5, "screening": 0.000811, "electrons": "42 σ, 44 π, 16 δ, 4 φ", "spin": 0, "S²": 0.68, "highest_filled_level_eV": -4.57, "dipole_D": 1.08, "next_configuration_eV": 0.27, "starts_tried": 43}, {"distance_Å": 1.6, "screening": 0.000465, "electrons": "42 σ, 44 π, 16 δ, 4 φ", "spin": 0, "S²": 0.59, "highest_filled_level_eV": -4.57, "dipole_D": 1.78, "next_configuration_eV": 0.41, "starts_tried": 39}, {"distance_Å": 1.8, "screening": 1.26e-05, "electrons": "42 σ, 44 π, 16 δ, 4 φ", "spin": 0, "S²": 0.53, "highest_filled_level_eV": -4.63, "dipole_D": 2.71, "next_configuration_eV": 0.49, "starts_tried": 39}, {"distance_Å": 2.0, "screening": -0.000226, "electrons": "42 σ, 44 π, 16 δ, 4 φ", "spin": 0, "S²": 0.57, "highest_filled_level_eV": -4.82, "dipole_D": 3.48, "next_configuration_eV": 0.45, "starts_tried": 39}, {"distance_Å": 2.2, "screening": -0.000335, "electrons": "42 σ, 44 π, 16 δ, 4 φ", "spin": 0, "S²": 0.62, "highest_filled_level_eV": -5.04, "dipole_D": 4.3, "next_configuration_eV": 0.37, "starts_tried": 45}]}, "convergence_with_the_basis": [{"distance_Å": 0.5, "r²SCAN_eV": {"double_zeta": 2918.7, "triple_zeta": 2889.6, "quadruple_zeta": 2884.9}, "triple_over_quadruple_in_%": 0.2}, {"distance_Å": 0.9, "r²SCAN_eV": {"double_zeta": 307.5, "triple_zeta": 304.0, "quadruple_zeta": 302.4}, "triple_over_quadruple_in_%": 0.5}, {"distance_Å": 1.4, "r²SCAN_eV": {"double_zeta": 32.27, "triple_zeta": 32.05, "quadruple_zeta": 31.79}, "triple_over_quadruple_in_%": 0.8}, {"distance_Å": 1.6, "r²SCAN_eV": {"double_zeta": 10.31, "triple_zeta": 10.23, "quadruple_zeta": 10.13}, "triple_over_quadruple_in_%": 1.0}], "against_VASP": {"about": "How close VASP's PAW files can come. These are other runs than those above: r²SCAN without spin and with Fermi smearing of 0.3 eV, for the pair and its atoms, so that both codes treat spin and occupations alike. The values are free energies. VASP had its PBE-made files, a cubic box of 11 Å and the stated cutoff. Its error is against PySCF with all electrons, and includes those of its frozen cores, its overlapping spheres, its cutoff and its box, and that of PySCF's basis. The box's reached 3.5% in tests with Cs, at 3 eV. VASP's error is given as a percentage only where the all-electron repulsion is over 3 eV. A null is a run that didn't converge or finish, as VASP's may not where its spheres overlap far.", "values": [{"distance_Å": 1.1, "all_electrons_eV": 121.1, "VASP_eV": {"Se and Hf at 400 eV": 60.51, "Se and Hf_pv at 400 eV": 76.78, "Se_sv_GW and Hf_sv_GW at 900 eV": 128.2}, "error_in_%": {"Se and Hf at 400 eV": -50.0, "Se and Hf_pv at 400 eV": -36.6, "Se_sv_GW and Hf_sv_GW at 900 eV": 5.9}}, {"distance_Å": 1.2, "all_electrons_eV": 77.78, "VASP_eV": {"Se and Hf at 400 eV": 45.72, "Se and Hf_pv at 400 eV": 54.48, "Se_sv_GW and Hf_sv_GW at 900 eV": 80.24}, "error_in_%": {"Se and Hf at 400 eV": -41.2, "Se and Hf_pv at 400 eV": -30.0, "Se_sv_GW and Hf_sv_GW at 900 eV": 3.2}}, {"distance_Å": 1.3, "all_electrons_eV": 50.28, "VASP_eV": {"Se and Hf at 400 eV": 34.23, "Se and Hf_pv at 400 eV": 38.66, "Se_sv_GW and Hf_sv_GW at 900 eV": 51.25}, "error_in_%": {"Se and Hf at 400 eV": -31.9, "Se and Hf_pv at 400 eV": -23.1, "Se_sv_GW and Hf_sv_GW at 900 eV": 1.9}}, {"distance_Å": 1.4, "all_electrons_eV": 31.64, "VASP_eV": {"Se and Hf at 400 eV": 24.51, "Se and Hf_pv at 400 eV": 26.37, "Se_sv_GW and Hf_sv_GW at 900 eV": 32.17}, "error_in_%": {"Se and Hf at 400 eV": -22.5, "Se and Hf_pv at 400 eV": -16.6, "Se_sv_GW and Hf_sv_GW at 900 eV": 1.7}}, {"distance_Å": 1.5, "all_electrons_eV": 18.72, "VASP_eV": {"Se and Hf at 400 eV": 15.89, "Se and Hf_pv at 400 eV": 16.55, "Se_sv_GW and Hf_sv_GW at 900 eV": 18.97}, "error_in_%": {"Se and Hf at 400 eV": -15.1, "Se and Hf_pv at 400 eV": -11.6, "Se_sv_GW and Hf_sv_GW at 900 eV": 1.4}}, {"distance_Å": 1.6, "all_electrons_eV": 9.86, "VASP_eV": {"Se and Hf at 400 eV": 8.75, "Se and Hf_pv at 400 eV": 9.04, "Se_sv_GW and Hf_sv_GW at 900 eV": 9.913}, "error_in_%": {"Se and Hf at 400 eV": -11.3, "Se and Hf_pv at 400 eV": -8.3, "Se_sv_GW and Hf_sv_GW at 900 eV": 0.5}}, {"distance_Å": 1.8, "all_electrons_eV": -0.145, "VASP_eV": {"Se and Hf at 400 eV": -0.45, "Se and Hf_pv at 400 eV": -0.283, "Se_sv_GW and Hf_sv_GW at 900 eV": -0.23}}, {"distance_Å": 2.0, "all_electrons_eV": -4.369, "VASP_eV": {"Se and Hf at 400 eV": -4.521, "Se and Hf_pv at 400 eV": -4.438, "Se_sv_GW and Hf_sv_GW at 900 eV": -4.439}}, {"distance_Å": 2.2, "all_electrons_eV": -5.724, "VASP_eV": {"Se and Hf at 400 eV": -5.772, "Se and Hf_pv at 400 eV": -5.758, "Se_sv_GW and Hf_sv_GW at 900 eV": -5.757}}, {"distance_Å": 2.4, "all_electrons_eV": -5.699, "VASP_eV": {"Se and Hf at 400 eV": -5.667, "Se and Hf_pv at 400 eV": -5.704, "Se_sv_GW and Hf_sv_GW at 900 eV": -5.701}}]}, "notes_on_the_results": {"doubts": ["At 1.2 Å a coupled-cluster amplitude is over 0.25, so one determinant describes the pair poorly, and MP2 and CCSD(T) are less sure there."]}, "run_times": ["a free atom's levels in PySCF, in r²SCAN and then Hartree–Fock, to choose its frozen core, 2 runs (1 atoms): 7 to 20 s each on 16 vCPUs (AMD EPYC).", "all-electron runs of a free atom in PySCF: a search of its configurations in r²SCAN, and then LDA, PBE0, ωB97M-V, Hartree–Fock, MP2 and CCSD(T), 2 runs (1 atoms): 16 to 657 s each on 16 vCPUs (AMD EPYC).", "all-electron runs of the pair at each distance in PySCF: a search of its configurations in r²SCAN, and then LDA, PBE0, ωB97M-V, Hartree–Fock, MP2 and CCSD(T) (2 atoms): 7,884 s on 32 vCPUs (Intel Xeon).", "a search of the pair's configurations, in all-electron Hartree–Fock in PySCF (2 atoms): 2,883 s on 32 vCPUs (AMD EPYC).", "all-electron runs of a free atom in PySCF, from each high-spin filling of its s and d orbitals: r²SCAN, LDA, PBE0, ωB97M-V, Hartree–Fock, MP2 and CCSD(T) (1 atoms): 282 s on 16 vCPUs (AMD EPYC).", "all-electron r²SCAN single points without spin in PySCF, of the pair and its atoms (2 atoms): 165 s on 16 vCPUs (AMD EPYC)."]}